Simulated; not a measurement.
{"formula": "SrNi2V2O8", "space_group": "I4_1cd", "property": "altermagnetism and spin splitting", "method": {"name": "r²SCAN+U (U = 2.4 eV on Ni and 1 eV on V)", "program": "dft", "known_error": "Its classing of a given order agreed with a second analysis for all 137 antiferromagnets in our tests, and r²SCAN overstated the largest splitting by 40% in the one metal that we set against photoemission (Yang et al., arXiv:2405.12575)."}, "notes": ["These values belong to the calculated collinear order, which may well not be the real one, and another order would have others.", "A mean splitting is over a k-mesh with points where symmetry allows no splitting, which in our tests made it typically 5% too low, and can hide most of a small one.", "The remaining notes are on the crystal's structure and ground state.", "In our tests on oxides of divalent Mn or Ni, the gap in r²SCAN with a U was mostly too narrow, by up to 1.8 eV.", "r²SCAN+U can choose the wrong magnetic order, or give one to a crystal that really has none."], "caution": "Some of these results are doubtful; see the notes after them.", "values": {"is_altermagnet": true, "largest_spin_moment_within_a_sphere_μB": 1.68, "wave_type": "d", "mean_splitting_in_the_top_1_eV_of_filled_states_eV": 0.012, "mean_splitting_in_the_bottom_1_eV_of_empty_states_eV": 0.013, "largest_splitting_in_those_filled_states_eV": 0.14, "is_clearly_below_other_sorts_of_order": false, "best_other_order_less_best_altermagnet_meV_per_magnetic_atom": 0.0}, "structure": {"cell": {"a": 12.179, "c": 8.335}, "sites": [["Sr", "8a", 0, 0, 0], ["Ni", "16b", 0.1666, 0.17, 0.2809], ["V", "16b", 0.0797, 0.2592, 0.9097], ["O", "16b", 0.0037, 0.3521, 0.5035], ["O", "16b", 0.0015, 0.171, 0.3088], ["O", "16b", 0.1605, 0.3314, 0.7741], ["O", "16b", 0.1573, 0.1795, 0.0401]], "relaxed_in": "r²SCAN+U (U = 2.4 eV on Ni and 1 eV on V)", "starting_structure": "a measured one from the Crystallography Open Database"}, "ground_state": {"method": "r²SCAN+U", "program": "dft", "energy_above_hull_meV_per_atom": 0, "magnetic_order": "antiferromagnetic"}, "notes_on_the_results": {"notes": ["In the calculated order, spins are opposed in all of the Ni–Ni pairs at 2.88 Å. The real crystal's pattern can be another.", "It is an altermagnet, of d-wave type. No translation or inversion takes one spin's atoms to the other's, but a fourfold screw rotation does. So the two spins' bands are split, with a sign that changes across two surfaces through Γ. Of the orders that were searched, the best that isn't an altermagnet lies within 0.5 meV per Ni of it, which is too close to rank. That compares the best order of each sort on the structure and k-points of the search's rougher runs, and so leaves out what each gains by relaxing. An order that alternates from cell to cell is no altermagnet. For each of the 3 distinct ways to double the cell, the one that is most like this order was also run, with no atom moved from this order's own relaxed structure. The lowest of those, which alternates across the (100) planes, lies within 0.5 meV per Ni of it, which is too close to rank. The energy that is given for the best other order counts the lowest of the doubled cells too.", "The splittings leave out spin–orbit coupling, and are between each band and the same band of the other spin at its k-point. The largest splitting found in the top 1 eV of the filled states is 0.14 eV, between −0.40 and −0.26 eV from the valence top, at the zone-boundary point k = (0.5, 0.5, 0). Bands are paired in order of energy, which understates a splitting where they cross. Here k is in the reciprocal axes of the conventional cell."]}, "run_times": {"this_property": ["r²SCAN+U single point, 4 runs (spin-polarised): from 51 s (52 atoms, 32 k-points) to 3.4 min (104 atoms, 16 k-points) on 16 vCPUs (AMD EPYC), summing to 9.8 min."]}}